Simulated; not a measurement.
{"formula": "Sr3RhN3", "space_group": "P6_3/m", "property": "electric field gradients and quadrupole couplings", "method": {"name": "r²SCAN", "program": "dft", "known_error": "In our tests on 74 crystals, none a known magnet or with a U, 83 quadrupole couplings lay typically 10% from the measured ones, but small ones can be far off, and in four salts with nearly degenerate d orbitals Fe's Mössbauer splittings were mostly 1.6 to 3 times too large."}, "notes": ["The gradients are for atoms at rest. Vzz is the tensor's principal value of largest size. A coupling is the size of eQVzz/h, for the isotope's tabulated quadrupole moment Q (Stone, IAEA, INDC(NDS)-0833, 2021).", "The gradients are those of the magnetic state, whose order, uneven filling of the orbitals or slight distortion can give a site a gradient or an asymmetry that the structure's symmetry forbids. Where it makes a site's atoms differ, the largest is given. An NQR line leaves out the hyperfine field of that order, which would split it.", "The remaining notes are on the crystal's structure and ground state.", "r²SCAN can give a metal moments that are too large, or that the real one lacks, and can choose the wrong order."], "caution": "Some of these results are doubtful; see the notes after them.", "values": {"sites": {"Sr": {"Vzz_1e21_V_per_m2": 10.6, "asymmetry": 0.37, "isotope": "87Sr", "quadrupole_coupling_size_MHz": 78.2, "highest_NQR_line_MHz": 12.9}, "Rh": {"Vzz_1e21_V_per_m2": -15.0, "asymmetry": 0.0}, "N": {"Vzz_1e21_V_per_m2": -3.91, "asymmetry": 0.47, "Vzz_axis": "along c", "isotope": "14N", "quadrupole_coupling_size_MHz": 1.93, "highest_NQR_line_MHz": 1.68}}}, "structure": {"cell": {"a": 7.675, "c": 5.297}, "sites": [["Sr", "6h", 0.363, 0.0941, 0.25], ["Rh", "2c", "1/3", "2/3", 0.25], ["N", "6h", 0.106, 0.7002, 0.25]], "relaxed_in": "r²SCAN", "starting_structure": "a calculated one from the Materials Project"}, "ground_state": {"method": "r²SCAN", "program": "dft", "energy_above_hull_meV_per_atom": 59, "magnetic_order": "ferromagnetic", "kind_of_order_is_decided_in_this_method": false}, "notes_on_the_results": {"notes": ["By Löwdin's projections, N's p orbital along the axis of Vzz holds 1.49 electrons, and the two across it 1.31 each on average. These counts move charge from anions to cations, so they compare only between sites with like neighbours, and to about 0.03 electron. In our tests an imbalance of under 0.2 electron followed the gradient poorly.", "At Sr and Rh, a coarser mesh of k-points may change the gradient by up to a quarter, or by 0.04 × 10²¹ V/m² where it is small.", "The remaining notes are on the crystal's structure and ground state.", "The magnetic order is undecided, since the lowest states are too close to rank with confidence."]}, "run_times": {"this_property": ["r²SCAN single point with electric field gradients, 2 runs (14 atoms, spin-polarised): 31 s (490 k-points) and 36 s (900 k-points) on 16 vCPUs (AMD EPYC).", "r²SCAN single point (14 atoms, 480 k-points, spin-polarised): 37 s on 16 vCPUs (AMD EPYC).", "Together these used 28 vCPU-minutes."]}}